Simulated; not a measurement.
{"step": "SiCl3N(CH3)2* → N(CH3)2* + SiCl3*", "face": "CoSi₂(110)", "about": "Part of a network of reactions for the thermal atomic layer deposition of CoSi2 on itself. The slab was cut from the crystal at rev-vdW-DF2's lattice (a = 5.349 Å), and is 7.6 Å thick, with its lowest 60% of atoms held and Co and Si outermost. In rev-vdW-DF2 its surface energy is 16% above that of the lowest face that was tried, (111), at chemical potentials midway between those of the film's equilibria with its two neighbouring solids. In rev-vdW-DF2's tests of this slab with Cl, CO and an adatom, a finer k-mesh than the energies' moved an energy of adsorption by up to 0.03 eV (1.8%), a wider cell (where the site was the same) by 0.02 eV (1.3%), and more held layers by 0.03 eV (1.8%), where the percentages are of those energies' mean size.", "method": "Plane-wave PAW DFT in our DFT code. rev-vdW-DF2 made the structures and vibrations, from starts that learned potentials proposed, and r²SCAN+rVV10, optB88-vdW and RPBE are single points on those structures. optB88-vdW is close kin to rev-vdW-DF2, so their agreement shows little, and RPBE has no dispersion, so it binds large fragments too weakly. A star marks what is adsorbed. Each fragment is alone in its cell on a clean face, where a film that grows is crowded and rough. Energies are electronic, with no zero-point energy unless they say so. The slab is Co30Si60, with its lowest 54 atoms held, in a cell of 1.21 nm² by 27.5 Å, with a dipole correction. Its k-mesh is 2×2 shifted for structures and 3×3 shifted for energies, which are extrapolated from a Gaussian smearing of 0.2 eV. Each energy had a search for lower electronic states. rev-vdW-DF2's also tested for a magnet, and the other methods have spin only where it found one. Wavenumbers are with the slab held still, so by the reduced mass the stretch of a bond to one of its atoms is too low, by up to about half where that atom is much the lighter. Reactants and products are each at their lowest found, and apart, from runs that aren't among those timed here. For a metal complex that any cycle doses, a whole silane, H2, O2, O3 and N2O, that is only among the forms in which it lands from the gas. Free molecules and solids were relaxed in rev-vdW-DF2 too, in cells and meshes of their own, and each method has one cutoff for them and the slab. Atoms count as bonded within 1.22 times the sum of their covalent radii plus 0.1 Å, and hollows of different stacking aren't told apart.", "search": "The learned potential PET-MAD began 18 scans and 40 guesses with the bonds half made, and refined the lowest, which it also tried at 24 other places. Another learned potential climbed from 32 copies of the lowest tops. DFT tried 2 of the lowest paths, and a lower one may exist. Moves between sites and conformers are taken to be faster than the step. One calculator jumped between all these structures, which is the likely cause of any warning on its trajectory's energy.", "known_errors": ["Against 15 barriers of small molecules on Ru, Rh, Ir and NiAl, derived from measurements (three are those of functionals that match molecular beams, one of them RPBE), the mean absolute error was 0.41 eV (46% of the mean size) in rev-vdW-DF2, 0.50 (55%) in r²SCAN+rVV10, 0.35 (39%) in optB88-vdW and 0.16 (18%) in RPBE. On average rev-vdW-DF2 put the 7 from the gas 0.56 eV (77%) too low, the 5 splittings on the surface 0.29 eV (31%) too low and the 3 recombinations 0.28 eV (22%) too high. In rev-vdW-DF2, 29 differences between them of over 0.2 eV (0.87 on average) were 58% off, and 86% had the right sign. So rev-vdW-DF2 missed our pass mark (0.2 eV and 25%, with differences under 50% off and 85% right in sign). RPBE met it. Trends between faces are barely tested. No measured case had a halogen, a precursor or a large ligand, or was on Mo or a silicide.", "A random 162 steps were searched again on PET-MAD alone, about three times as hard and from another seed. In rev-vdW-DF2 its top was over 0.1 eV lower (about 14% of a typical barrier) in 24, and that much higher in 11. Only 10 of the lower ones were converged saddles that lead to the products, and those were at most 0.5 eV lower.", "As a test of the program alone, VASP made r²SCAN+rVV10 single points on the same structures for 1099 steps of smaller fragments without spin. Its barriers differed from our DFT code's by a mean 0.004 eV (0.6% of their mean size), and by at most 0.03."], "outcome": "The top is a saddle that was converged on DFT's forces, with a negative curvature along its mode. DFT relaxations from its two sides gave the structures before and after it. Those could stop at 0.05 eV/Å, so either may be a shelf and no true minimum. It's the highest point of a path of several stages, not all of which DFT followed. The reactants are still whole on both sides of this saddle, so it only changes how they're bound. A further search went on from there towards the products, and its top lies 0.02 eV lower in rev-vdW-DF2.", "top_above_the_reactants_eV": {"rev-vdW-DF2": 0.56, "r²SCAN+rVV10": 0.62, "optB88-vdW": 0.63, "RPBE": 0.94, "range": "0.38 eV, 55% of their mean size (0.07 eV without RPBE)"}, "top_above_the_free_molecule_eV": {"rev-vdW-DF2": -0.15, "r²SCAN+rVV10": -0.18, "optB88-vdW": -0.22, "RPBE": 1.33, "range": "1.55 eV, 330% of their mean size (0.07 eV without RPBE)", "signs": "differ, but only by RPBE's"}, "reaction_energy_eV": {"rev-vdW-DF2": -1.0, "r²SCAN+rVV10": -1.12, "optB88-vdW": -0.86, "RPBE": -0.57, "range": "0.55 eV, 62% of their mean size (0.26 eV without RPBE)", "signs": "agree"}, "rates": {"about": "By transition-state theory, at kT/h over the highest in free energy of the top and the two sides, with no tunnelling, diffusion or count of equivalent paths. Where two fragments meet, a constant is per site, and is to be multiplied by both coverages. The adsorbate's atoms vibrate harmonically on a rigid slab, with imaginary modes and those under 50 cm⁻¹ raised to that, which understates the entropy of what is loosely bound.", "°C": [200, 300, 400], "forward": {"rev-vdW-DF2_zero_point_change_to_the_top_eV": -0.02, "rev-vdW-DF2_prefactor_over_the_top_at_300_°C_per_s": "6.6e+11", "log10_rate_constant_per_s": {"rev-vdW-DF2": [6.0, 7.1, 7.8], "r²SCAN+rVV10": [5.4, 6.5, 7.3], "optB88-vdW": [5.3, 6.5, 7.3], "RPBE": [2.0, 3.7, 4.9], "range": [4.0, 3.4, 2.9], "range_without_RPBE": [0.7, 0.6, 0.5]}}, "backward": {"rev-vdW-DF2_zero_point_change_to_the_top_eV": -0.01, "rev-vdW-DF2_prefactor_over_the_top_at_300_°C_per_s": "3.2e+12", "log10_rate_constant_per_s": {"rev-vdW-DF2": [-4.1, -1.2, 0.9], "r²SCAN+rVV10": [-6.1, -2.8, -0.5], "optB88-vdW": [-3.3, -0.5, 1.4], "RPBE": [-3.6, -0.8, 1.2], "range": [2.8, 2.3, 1.9], "range_without_RPBE": [2.8, 2.3, 1.9]}}, "from_the_gas": {"about": "Of an ideal gas that is trapped at every collision, and then either leaves or takes this step, on 15 sites a nm².", "collisions_per_site_and_s_at_10_Pa": [6000.0, 5500.0, 5100.0], "log10_chance_per_collision": {"rev-vdW-DF2": [-4.4, -4.6, -4.6], "r²SCAN+rVV10": [-4.1, -4.3, -4.4], "optB88-vdW": [-3.6, -3.9, -4.1], "RPBE": [-20.1, -17.5, -15.7], "range": [16.5, 13.6, 11.6], "range_without_RPBE": [0.8, 0.7, 0.5]}}}, "in_rev-vdW-DF2": {"apart": {"SiCl3N(CH3)2*": "Cl to 1 Co", "N(CH3)2*": "N to 2 Si", "SiCl3*": "Si to 1 Co"}, "along_the_path": {"before": {"eV_against_the_top_on_the_structures_mesh": -0.52, "parting_N5–Si10_Å": 1.7, "bonded": "no bond to the slab"}, "top": {"eV_against_the_top_on_the_structures_mesh": 0.0, "parting_N5–Si10_Å": 1.77, "bonded": "Si to 1 Si; Cl to 1 Co (×2)"}, "after": {"eV_against_the_top_on_the_structures_mesh": -0.43, "parting_N5–Si10_Å": 1.93, "bonded": "N to 1 Si; Si to 1 Si; Cl to 1 Co (×2)"}}, "at_the_top": {"bonds_to_the_slab_Å": {"Si10–Si(s)": [2.85], "Cl12–Co(s)": [2.46], "Cl13–Co(s)": [2.46]}, "own_bonds_Å": {"C1–N5": 1.48, "N5–C6": 1.48, "N5–Si10": 1.77, "Si10–Cl11": 2.11, "Si10–Cl12": 2.13, "Si10–Cl13": 2.13}, "bader_charge_e": -0.12, "bader_charges_e": {"C1": 0.29, "N5": -1.39, "C6": 0.29, "Si10": 2.63, "Cl11": -0.72, "Cl12": -0.68, "Cl13": -0.69}, "work_function_eV": {"clean": 5.09, "with_it": 4.75}, "d_band_centre_of_the_bonded_atoms_when_clean_eV": -1.17, "largest_move_of_a_slab_atom_Å": 0.11, "wavenumbers_cm-1": "131i 44 46 54 76 80 120 137 155 179 209 213 240 245 268 278 375 387 440 492 629 887 1023 1065 1104 1110 1216 1384 1406 1412 1426 1429 1446 2898 2901 2958 2960 3009 3010", "structure_Å": "C1 0.00 0.00 3.03; H2 0.01 -0.03 4.13; H3 0.99 0.34 2.67; H4 -0.17 -1.01 2.64; N5 -1.03 0.93 2.53; C6 -0.81 2.30 3.03; H7 0.17 2.65 2.67; H8 -0.83 2.34 4.13; H9 -1.57 2.98 2.63; Si10 -2.68 0.35 2.79; Cl11 -2.79 0.31 4.90; Cl12 -4.32 1.70 2.55; Cl13 -3.12 -1.72 2.54; Si(s) -2.77 0.32 -0.06; Co(s) -4.62 1.72 0.10; Co(s) -3.33 -1.93 0.10"}}, "notes": ["SiCl3N(CH3)2* is taken as it lands from the gas, with no full bond from its Si to the slab. A form with one may be much lower, and may be the one in which it lands on another face.", "In RPBE the reactant lies above the free molecule at this structure, so that method's rates here mean little."], "run_times": ["a search for a fragment's poses with the learned potential PET-MAD (103 atoms): 935 s on 16 vCPUs (Intel Xeon).", "a search for a step's saddles with the learned potential PET-MAD, 2 runs (103 atoms): 2,024 to 3,393 s each on 16 vCPUs (AMD EPYC, Intel Xeon).", "rev-vdW-DF2 search for a saddle and its ends in our DFT code, with the learned potential PET-MAD choosing the steps, 2 runs (103 atoms): 922 to 1,817 s each on 16 vCPUs (AMD EPYC).", "rev-vdW-DF2 relaxation of a slab in our DFT code (90 atoms): 25 s on 16 vCPUs (AMD EPYC).", "rev-vdW-DF2 single point on a slab in our DFT code, with a search for lower electronic states, 3 runs (90 to 103 atoms): 54 to 509 s each on 16 vCPUs (AMD EPYC, Intel Xeon).", "r²SCAN+rVV10 single point on a slab in our DFT code, with a search for lower electronic states, 2 runs (90 to 103 atoms): 243 to 262 s each on 16 vCPUs (AMD EPYC, Intel Xeon).", "optB88-vdW single point on a slab in our DFT code, with a search for lower electronic states, 2 runs (90 to 103 atoms): 64 to 86 s each on 16 vCPUs (AMD EPYC).", "RPBE single point on a slab in our DFT code, with a search for lower electronic states, 2 runs (90 to 103 atoms): 49 to 65 s each on 16 vCPUs (AMD EPYC).", "searches for saddles and their ends with a learned potential, and not DFT (103 atoms): 17 s on one shared H100.", "rev-vdW-DF2 force constants of an adsorbate by finite differences in our DFT code, 3 runs (103 atoms): 607 to 2,245 s each on 16 vCPUs (Intel Xeon)."]}